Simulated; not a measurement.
{"formula": "KLiSO4", "space_group": "P31c", "property": "lattice thermal conductivity", "of": {"temperature_K": 600}, "method": {"name": "the phonons' Boltzmann equation with three-phonon, four-phonon and isotope scattering, and wave-like tunnelling between branches, on forces from r²SCAN", "program": "The DFT code, phono3py 4.13 and FourPhonon 1.3, with our own scripts for the force constants", "known_error": "In our tests near 300 K, some in PBEsol, crystals that were too anharmonic for this method or had imaginary modes came out at 0.3 to 4 times the measured value."}, "notes": ["The crystal is taken as perfectly ordered, and any mixing of its elements on one kind of site, as in a solid solution, would usually lower the conductivity, and greatly if their masses differ widely.", "An element's sites are numbered in the order in which the structure lists them.", "Wavevectors q are in the reciprocal axes of the conventional cell.", "The remaining notes are on the crystal's structure and ground state.", "The gap in r²SCAN is typically 20 to 30% too narrow, by our tests."], "caution": "Some of these results are doubtful; see the notes after them.", "values": {"conductivity_W_per_m_K": null}, "structure": {"cell": {"a": 5.11, "c": 8.706}, "sites": [["K", "2a", 0, 0, 0], ["Li", "2b", "1/3", "2/3", 0.1872], ["S", "2b", "1/3", "2/3", 0.7984], ["O", "2b", "1/3", "2/3", 0.9685], ["O", "6c", 0.0575, 0.3945, 0.7432]], "relaxed_in": "r²SCAN", "starting_structure": "a calculated one from the Materials Project"}, "ground_state": {"method": "r²SCAN", "program": "dft", "energy_above_hull_meV_per_atom": 0, "magnetic_order": "none"}, "notes_on_the_results": {"notes": ["The conductivity isn't settled, since at 600 K the calculated widths of its phonons are on average 52.1% of their frequencies, counting none as over 100%, and we trust this perturbation theory only up to 8%. Without four-phonon scattering, whose calculated rates are unsure once they are so high, the mean width would be 20.6%. The fitted force constants give no imaginary phonon.", "The solution itself came to 1.42 W/(m K), as a mean over directions. That and the figures below may be far off, and count as no values. In our tests, crystals that were too anharmonic mostly came out at 0.4 to 0.9 times their measured conductivities, but CuI at 4 times. The force constants were fitted to the forces in 100 randomly displaced supercells, with Born charges found by perturbation theory with r²SCAN.", "By direction, the solution came to 1.36 W/(m K) in the plane of a and b, and 1.55 along c.", "The heat capacity is 2.56 MJ/(m³ K). In displacements as large as classical thermal motion's, the cubic forces are 21% of the harmonic ones. The strongest bonds set that figure, which says little of a loosely held atom. Over all the modes, most of which carry little heat, the phonons' widths are on average 52.1% of their frequencies, and would be 20.6% without four-phonon scattering. Four-phonon collisions make 63% of the scattering of those that carry the heat.", "Half of the heat is carried by phonons below 184 cm⁻¹, and nine tenths below 488, in a spectrum that reaches 1201 and whose widest gap runs from 643 to 1008. Half is carried by free paths of over 0.08 nm, in modes that hold 13% of the heat capacity. Half is carried by phonons that are faster than 1.2 km/s, and half by those that live longer than 0.07 ps. These medians follow whichever modes still carry the heat, so more scattering can raise them.", "By frequency, in steps of 100 cm⁻¹ from zero, the shares of the heat are 26, 30, 4, 2, 29, 0 and 6%, with 3% above 700. By branch, counted from the lowest at each wavevector, the first 6 carry 4, 9, 3, 2, 2 and 2%, and the other 36 together 77%.", "These are the 8 modes with the largest shares of the heat on this mesh of 605 wavevectors, each with its number of equivalent wavevectors, its frequency, speed and lifetime, and their joint share: branch 2 at q = (1/11, 0, 1/5), ×12, 31 cm⁻¹, 3.2 km/s, 0.09 ps, 2.0%; branch 2 at q = (1/11, 0, 0), ×6, 22 cm⁻¹, 3.1 km/s, 0.17 ps, 1.9%; branch 7 at q = (0, 0, 2/5), ×2, 87 cm⁻¹, 5.0 km/s, 0.24 ps, 1.9%; branch 10 at q = (1/11, 0, 2/5), ×12, 122 cm⁻¹, 2.2 km/s, 0.16 ps, 1.2%; branch 24 at q = (1/11, 0, 1/5), ×12, 443 cm⁻¹, 2.2 km/s, 0.17 ps, 1.1%; branch 10 at q = (0, 0, 2/5), ×2, 121 cm⁻¹, 3.6 km/s, 0.32 ps, 1.0%; branch 2 at q = (1/11, 0, 2/5), ×12, 50 cm⁻¹, 2.6 km/s, 0.08 ps, 0.9%; branch 3 at q = (0, 0, 1/5), ×2, 45 cm⁻¹, 5.8 km/s, 0.05 ps, 0.8%. The modes nearest Γ also stand for the longer waves that the mesh misses, so their shares, and those of the lowest frequencies, depend on the mesh. The four-phonon rates are sampled at random, so the lifetime and share of a mode that is scattered mostly that way can be far off.", "It would be 12% higher without four-phonon scattering, the same with one isotope of each element, and the same by relaxation times. Tunnelling between modes gives 98% of it, or 1.4 W/(m K), which is left out of the shares of the heat above. In grains of 100 nm, whose walls scatter every phonon, it is 1.42 W/(m K), or 100% as much. That includes 1.4 W/(m K) of tunnelling, which was calculated again with the walls' scattering added to the modes' widths. Of the heat in those grains, tunnelling aside, half is carried below 184 cm⁻¹ and nine tenths below 488, and the lowest three branches carry 16%. With tunnelling, the conductivity within such a grain is 1.36 W/(m K) along a, 1.36 along b and 1.55 along c. Tunnelling isn't calculated again for the mean values without four-phonon scattering and with one isotope of each element, but is held at 1.4 W/(m K).", "By the fitted force constants, the lowest optical mode at Γ is 42 cm⁻¹, with 96% of its kinetic energy on O (60% on O2 and 37% on O1); and the lowest mode of the waves that double the cell, at A, is 45 cm⁻¹, moving the atoms mostly perpendicular to c, with 61% of its kinetic energy on O (58% on O2), 19% on S and 16% on K. A mode can be low because its atoms are heavy, so these shares needn't show which atom is held most loosely.", "At 600 K its phonons are strongly damped. Heat then also shifts their frequencies, which is left out, and can change the value by a third or more. The widths and the four-phonon share may be too high, and the conductivity too low, since the crystal has stiff bonds, with phonons up to 1201 cm⁻¹, and where such bonds swing, as in a molecular ion, this method can overstate four-phonon scattering.", "A separate calculation of its harmonic spectrum, by frozen waves, found no imaginary mode at its own wavevectors."]}, "run_times": {"this_property": ["Drawing of randomly displaced supercells: 2 s on 4 vCPUs (Intel Xeon).", "r²SCAN single point, 72 runs: from 7 s (70 atoms, 4 k-points) to 12 s (70 atoms, 6 k-points) on 16 vCPUs (AMD EPYC), summing to 11 min.", "r²SCAN single point, 32 runs: from 10 s (42 atoms, 6 k-points) to 20 s (56 atoms, 6 k-points) on 4 vCPUs (AMD EPYC), summing to 8.4 min.", "r²SCAN DFPT permittivity and Born charges with their ground state (14 atoms, 48 k-points, further k-points of its own for the field's response): 13 s on 16 vCPUs (AMD EPYC).", "phono3py and FourPhonon, phonon Boltzmann transport with three-phonon scattering and randomly sampled four-phonon processes, after a fit of force constants to given forces (14 atoms, 605 three-phonon q-points): 3.5 min on 16 vCPUs (AMD EPYC).", "Together these used 4.4 vCPU-hours."]}}